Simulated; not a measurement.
{"material": "amorphous Si₄₆Mg₂₂Al₁₇Zr₁₅ oxide", "nominal_atomic_percent": {"Al": 6.31, "Mg": 8.16, "O": 62.89, "Si": 17.07, "Zr": 5.57}, "how_its_cells_were_made": "The learned potential PET-MAD-S 1.6 cooled 6 melts of about 99 atoms (starting temperature 3700 to 4300 K) at 82 to 94 K/ps, with its pressure corrected to DFT's, to 45% of their starting temperature, and then to 300 K in a few ps. VASP, in r²SCAN+rVV10 without spin, then relaxed each glass's atoms and volume at 0 K. Springs kept the hot anions from pairing. So fast a quench leaves more disorder than a real glass has, and the composition may really crystallise or unmix.", "cell": "Number 2 of 6. One cell's values scatter about the glass's.", "atoms_in_the_cell": {"Al": 6, "Mg": 8, "O": 61, "Si": 17, "Zr": 5}, "structure": {"method": "A learned potential's quench, last relaxed in r²SCAN+rVV10 by our DFT code.", "cubic_cell_side_angstrom": 10.661, "positions_angstrom": {"Al": [[4.51, 5.83, 3.23], [6.1, 5.26, 0.42], [6.68, 3.02, 7.5], [8.63, 6.97, 3.82], [3.63, 8.08, 5.14], [5.21, 6.45, 8.31]], "Mg": [[9.9, 9.26, 2.27], [4.18, 10.5, 1.65], [8.89, 8.83, 7.21], [6.35, 7.69, 5.34], [0.35, 1.0, 1.42], [6.12, 0.78, 9.87], [3.77, 4.22, 9.28], [6.04, 8.42, 0.21]], "O": [[3.07, 0.32, 3.65], [10.08, 2.42, 4.97], [8.56, 5.7, 2.69], [10.12, 7.9, 3.7], [5.86, 9.74, 2.09], [8.15, 6.59, 5.44], [5.24, 0.1, 8.27], [2.62, 4.97, 0.14], [1.0, 5.86, 7.31], [4.63, 6.16, 1.42], [4.51, 2.04, 2.59], [2.72, 1.74, 6.87], [9.83, 10.49, 0.56], [5.42, 4.42, 3.62], [9.78, 2.84, 9.97], [1.96, 0.67, 9.04], [0.64, 10.39, 2.88], [7.88, 4.43, 0.05], [0.12, 5.32, 4.62], [6.21, 6.39, 6.88], [9.72, 2.2, 2.36], [7.38, 9.78, 10.24], [7.14, 2.41, 9.09], [2.69, 6.74, 5.72], [9.26, 8.11, 0.76], [2.18, 7.46, 1.17], [7.09, 2.4, 3.07], [1.92, 3.29, 8.78], [2.14, 8.76, 4.46], [10.49, 5.8, 9.97], [4.19, 1.07, 0.03], [7.04, 6.75, 0.53], [0.12, 4.52, 1.64], [0.92, 0.22, 5.4], [7.73, 1.75, 0.68], [2.76, 5.59, 2.9], [2.0, 2.72, 3.59], [5.46, 5.22, 9.48], [10.63, 8.15, 6.65], [9.02, 0.11, 6.0], [8.69, 6.79, 7.93], [4.29, 2.32, 5.04], [5.54, 8.12, 8.73], [9.64, 9.02, 8.98], [6.95, 1.67, 6.46], [2.86, 4.21, 6.16], [5.69, 3.71, 1.11], [8.27, 0.01, 2.71], [7.46, 8.32, 3.68], [4.82, 7.27, 4.17], [1.78, 8.21, 9.41], [7.04, 9.48, 6.85], [1.71, 2.09, 0.58], [2.16, 10.19, 0.66], [7.75, 4.33, 7.11], [4.15, 8.86, 0.24], [4.66, 8.81, 6.34], [4.89, 3.26, 7.55], [3.55, 5.91, 8.06], [6.55, 10.54, 4.6], [0.12, 1.64, 7.4]], "Si": [[6.97, 9.8, 3.22], [5.72, 3.19, 2.61], [3.4, 1.95, 3.75], [2.6, 0.93, 10.49], [8.23, 1.62, 2.23], [1.63, 10.28, 4.1], [3.76, 2.88, 6.44], [2.95, 6.02, 1.34], [10.35, 1.17, 5.9], [8.96, 9.43, 10.4], [2.58, 8.64, 0.09], [1.6, 1.87, 8.02], [5.48, 9.35, 7.66], [8.19, 2.9, 10.23], [7.8, 5.91, 6.92], [7.36, 0.26, 5.96], [2.52, 5.6, 6.88]], "Zr": [[0.67, 7.14, 5.14], [0.17, 7.27, 8.6], [8.95, 6.05, 0.81], [0.74, 3.97, 10.5], [0.21, 3.68, 3.54]]}}, "density": {"method": "The volume that VASP's r²SCAN+rVV10 gave after the learned potential's quench.", "known_error": "It was 4% from the measured density (root mean square) in 45 oxide glasses and dense films.", "g_per_cm3": 3.1}, "thermal_conductivity": {"method": "Calculated by the harmonic theory of Allen and Feldman, in r²SCAN+rVV10 without spin, by our plane-wave PAW DFT code. That relaxed the cell's atoms again at its volume, to 0.003 eV/Å, and found its force constants by perturbation theory, at 500 eV and Γ. They were interpolated to 4×4×4 wavevectors, with the long-ranged forces of the Born charges. A mode's diffusivity sums its couplings to the others by the heat flux, and we gave that sum's delta function a Gaussian's standard deviation of 1.4 meV, which is four spacings of the lower half of the modes. The modes have Bose–Einstein statistics, and the structure is frozen at every temperature. Anharmonicity, the long free paths of sound waves, any electrons' heat and a film's interfaces are left out.", "known_error": "It usually reads low, and it failed its check on films. For about 55 bulk oxide glasses at room temperature, it gave a median 0.8 of the measured value, and 0.65 to 1.1 for eight in ten. About a quarter of those were measured as diffusivities, which we multiplied by our own heat capacities. For 19 oxide and nitride films the median was 0.8 too, but that range was 0.5 to 1.6, and it predicted the changes between one laboratory's films no better than assuming none. In–Zn and In–Ga–Zn oxides read 0.45 to 0.75, and no oxide of Hf or Zr could be checked. Other temperatures are nearly unchecked, and the cold values can be much lower still, as Si₃N₄'s was at 100 K.", "at_300_k_w_per_m_k": 1.01, "along_x_y_and_z_at_300_k_w_per_m_k": [1.0, 0.984, 1.03], "by_temperature_w_per_m_k": {"100 K": 0.479, "150 K": 0.686, "200 K": 0.83, "250 K": 0.931, "300 K": 1.01, "400 K": 1.1, "500 K": 1.16, "600 K": 1.2}}, "dielectric_response": {"method": "Perturbation theory in r²SCAN+rVV10 by our DFT code, on a shifted 2×2×2 mesh, with the ions' part from the harmonic modes at Γ. One soft mode can dominate that part in a cell.", "known_error": "These weren't themselves checked against measurements. In 356 oxide cells both constants were a median 2% above those of a method in VASP, whose static constant erred by about 25% against measured oxides. That one was 1.6 to 1.8 times too high for five of nine films with much La or Zr, and only 0.4 to 0.6 of the four highest measured constants, those of Nb₂O₅, SrTa₂O₆, LaLuO₃ and a bismuth borate.", "electronic_dielectric_constant": 2.78, "static_dielectric_constant": 7.76, "mean_born_charges_e": {"Al": 2.72, "Mg": 2.11, "O": -1.83, "Si": 3.23, "Zr": 4.68}}, "run_times": ["r²SCAN+rVV10 relaxation, perturbation theory with a field and Allen–Feldman sums in our DFT code (97 atoms): 397 s on 16 vCPUs (AMD EPYC)."]}